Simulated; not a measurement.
{"formula": "Ti4Ir2Pd3", "space_group": "C2/m", "property": "electric field gradients and quadrupole couplings", "method": {"name": "r²SCAN", "program": "our DFT code", "known_error": "These runs use our DFT code's usual PAW data, as the ground state did."}, "notes": ["The gradients are for atoms at rest. Vzz is the tensor's principal value of largest size. A coupling is the size of eQVzz/h, for the isotope's tabulated quadrupole moment Q (Stone, IAEA, INDC(NDS)-0833, 2021). A site's number counts its element's sites in the structure's order.", "Spin–orbit coupling is left out, which can move the gradients at and beside Ir. In our tests it moved some heavy elements' by next to nothing, and Bi's in Bi₂Se₃ by over half.", "The gradients are those of the magnetic state, whose order, uneven filling of the orbitals or slight distortion can give a site a gradient or an asymmetry that the structure's symmetry forbids. Where it makes a site's atoms differ, the largest is given. An NQR line leaves out the hyperfine field of that order, which would split it."], "caution": "The crystal's structure or ground state is in some doubt; see the notes after the results.", "structure": {"cell": {"a": 8.209, "b": 4.068, "c": 8.305, "beta": 99.87}, "sites": [["Ti", "4i", 0.0257, 0, 0.3382], ["Ti", "4i", 0.3384, 0, 0.1158], ["Ir", "4i", 0.3202, 0, 0.7928], ["Pd", "2a", 0, 0, 0], ["Pd", "4i", 0.3375, 0, 0.4384]], "relaxed_in": "r²SCAN", "starting_structure": "a calculated one from the Alexandria database"}, "values": {"sites": {"Ti1": {"Vzz_1e21_V_per_m2": -0.51, "asymmetry": 0.26, "isotope": "49Ti", "quadrupole_coupling_size_MHz": 3.05, "highest_NQR_line_MHz": 0.65}, "Ti2": {"Vzz_1e21_V_per_m2": -2.08, "asymmetry": 0.17, "isotope": "49Ti", "quadrupole_coupling_size_MHz": 12.4, "highest_NQR_line_MHz": 2.65}, "Ir": {"Vzz_1e21_V_per_m2": -9.92, "asymmetry": 0.64, "Vzz_axis": "at 85° to its shortest bond (to Ti)", "isotope": "191Ir", "quadrupole_coupling_size_MHz": 196, "highest_NQR_line_MHz": 104}, "Pd1": {"Vzz_1e21_V_per_m2": 4.99, "asymmetry": 0.79, "isotope": "105Pd", "quadrupole_coupling_size_MHz": 79.6, "highest_NQR_line_MHz": 21.8}, "Pd2": {"Vzz_1e21_V_per_m2": 3.54, "asymmetry": 0.23, "isotope": "105Pd", "quadrupole_coupling_size_MHz": 56.5, "highest_NQR_line_MHz": 16.8}}}, "ground_state": {"method": "r²SCAN", "program": "our DFT code", "energy_above_hull_meV_per_atom": 75, "magnetic_order": "ferromagnetic", "kind_of_order_is_decided_in_this_method": false}, "notes_on_the_results": {"notes": ["By Löwdin's projections in our DFT code, Ir's d orbitals hold 8.03 electrons, and dxy + dx²−y² − (dxz + dyz)/2 − dz² is −0.01, with z along the axis of Vzz. These counts move charge from anions to cations, so they compare only between sites with like neighbours, and to about 0.03 electron. A positive imbalance makes Vzz more positive, but uneven p orbitals, which aren't counted, often outweigh it.", "The gradient at Pd1 and Pd2 is what is left of large parts that cancel. In our repeats of gradients over 0.3 × 10²¹ V/m² that passed our other checks, our DFT code's and VASP's sizes differed by over a quarter at 3 of 36 sites of Pd.", "The gradient at Ir is less sure than the known error says.", "At Ti1, Ti2, Pd1 and Pd2, a coarser mesh of k-points may change the gradient by up to a quarter, or by 0.04 × 10²¹ V/m² where it is small.", "The remaining notes are on the crystal's structure and ground state.", "The magnetic order is undecided, since the lowest states are too close to rank with confidence. DFT often gives a metal weak moments that the real one lacks, so this one's may not be real."]}, "run_times": {"this_property": ["Our DFT code, r²SCAN single point with electric field gradients (9 atoms, 3,000 k-points, spin-polarised): 3.1 min on 16 vCPUs (Intel Xeon).", "Our DFT code, r²SCAN single point with electric field gradients on a coarser k-mesh as a check (9 atoms, 1,440 k-points, spin-polarised): 3.0 min on 16 vCPUs (Intel Xeon).", "Our DFT code, r²SCAN single point (9 atoms, 768 k-points, spin-polarised): 50 s on 16 vCPUs (AMD EPYC).", "Together these used 1.8 vCPU-hours."]}}